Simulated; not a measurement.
{"formula": "SrAu4Sb", "space_group": "F-43m", "property": "optical response and colour of a metal", "method": {"name": "r²SCAN", "program": "dft", "known_error": "In our tests on 21 metals, its reflectance near 633 nm missed the measured one by 4 percentage points in the median, but by 19 to 28 in copper, TiN and AuAl₂, and in an earlier test by 38 in VN."}, "notes": ["The spectrum is that of independent particles, without local fields or spin–orbit coupling. The free electrons' damping isn't calculated, but taken as 0.1 eV. The transitions between bands are smeared by 0.1 eV, and their lifetimes, which would smooth peaks and dips, are left out.", "A reflectance is a flat surface's at normal incidence, and the colour is that of its mirror reflection in daylight. They and ε are means over polarisations. The film is free-standing and has that mean ε, and the sunlight is AM1.5G. The sphere is far smaller than the wavelength, and a value for a range is a mean over photon energy. The dip is the lowest clear local minimum from 390 to 750 nm, and its place is only rough.", "r²SCAN puts the filled d bands of Au too high, so any transitions from them begin too low, in a true metal by some tenths of an eV.", "The lowest plasmon is taken as the first energy at which ε₁ rises through zero with an ε₂ under 2, or under 5 if that zero is sharp. The strongest peak of energy loss can lie far higher. Over 8 eV ε₁ often grazes zero, so the plasmon can be many eV wide, and another zero could have counted. Its energy hasn't been tested against measurement."], "structure": {"cell": {"a": 8.042}, "sites": [["Sr", "4a", 0, 0, 0], ["Au", "16e", 0.6252, 0.6252, 0.6252], ["Sb", "4c", 0.25, 0.25, 0.25]], "relaxed_in": "r²SCAN", "starting_structure": "a calculated one from the Alexandria database"}, "values": {"unscreened_plasma_energy_of_free_electrons_eV": 3.52, "lowest_plasmon_eV": 9.63, "interband_onset_eV": 0.53, "reflectance_percent": {"450 nm": 56, "550 nm": 46, "633 nm": 56, "650 nm": 56}, "permittivity_at_633_nm": {"ε1": -0.03, "ε2": 23}, "dip_in_reflectance": {"wavelength_nm": 560, "reflectance_percent": 46}, "interband_ε2": {"0.5 eV": 0.44, "0.75 eV": 25, "1 eV": 21, "1.25 eV": 25, "1.5 eV": 35, "2 eV": 22, "3 eV": 15, "5 eV": 6.8}, "plasmonic_quality_−ε1/ε2_at_633_nm": 0.0, "colour_CIELAB": {"L*": 76, "a*": 7, "b*": -6, "C*": 9}, "sunlight_absorbed_by_an_opaque_piece_percent": 46, "daylight_through_a_10_nm_film_percent": 24, "absorption_of_a_small_sphere_in_water_um2_per_um3": {"400 to 700 nm": 13, "700 to 1350 nm": 3.6}, "mean_interband_ε2_from_800_to_2500_nm": 22}, "ground_state": {"method": "r²SCAN", "program": "dft", "energy_above_hull_meV_per_atom": 93, "magnetic_order": "none"}, "notes_on_the_results": {"notes": ["The mean ε₁ first rises through zero at 0.54 eV, but with an ε₂ of 9.0 that is too damped to count as a plasmon. The lowest zero that is sharp, or has little loss, is the plasmon at 9.63 eV.", "Up to 8 eV, the mean ε₂ of the transitions between bands has local peaks of 37 at 1.6 eV, 23 at 2.5 eV and 14 at 4.2 eV. It first reaches 1 at 0.53 eV. A clear window, in which it stays under 1 just above the plasmon, is looked for only where the plasmon lies under 5 eV.", "Between 0.5 and 5 eV, a small sphere of it in water absorbs with its most prominent peak at 3.84 eV, where its cross-section for each volume is 41 μm² per μm³ and ε is −0.99 + 9.5i. By 5 eV that cross-section has risen further, to 79. The sphere's plasmon needs ε₁ near −3.5 and a small ε₂."]}, "run_times": {"this_property": ["r²SCAN single point with independent-particle optics (6 atoms, 8×8×8 k-mesh, 94 bands, k·p interpolation between the k-points): 42 s on 4 vCPUs (AMD EPYC)."]}}